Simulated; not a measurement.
{"formula": "CeBS3", "space_group": "Pna2_1", "property": "surface energy and band edges", "of": {"face": "(0 1 0)", "termination": "S, with S at 1.21 Å beneath it as cut"}, "method": {"name": "r²SCAN on a slab", "program": "dft", "known_error": "We haven't tested such a face's values against measurement."}, "notes": ["The slab was started in the crystal's magnetic order, and no other was tried at the face.", "Its f electrons can settle in other orbitals than the crystal's, which isn't checked directly. In our tests that moved a metal's surface energy by about 0.1 J/m², and made an oxide's far too high.", "The surface stress is rough: in our test on one face of a metal, it went from 0.8 to 1.9 N/m with the mesh and the thickness.", "The moments are sizes, for each element's outermost atoms, however deep those lie. Each is within a sphere whose radius is about 0.4 of its atom's shortest bond, so a change in that bond at the face changes the value by that alone.", "The cut isn't flat, but goes round some atoms.", "The cut breaks 14.5 Ce–S (2.89 to 3.26 Å) bonds per nm², for the two new faces together.", "The slab's atoms weren't shaken in DFT, so any distortion that orders the orbitals at the face may have been missed. In our tests with a U on six faces whose ions have a choice of orbitals, shaking lowered two surface energies, by 12 and 23%.", "The remaining notes are on the crystal's structure and ground state.", "r²SCAN leaves the 4f electron of trivalent Ce at the Fermi level, which can make an insulator a metal. A partly filled 4f shell has several states in r²SCAN, and a calculation can end in one that is up to 0.1 eV per atom above the lowest.", "r²SCAN can choose the wrong magnetic order, or give one to a crystal that really has none."], "caution": "The crystal's structure or ground state is in some doubt; see the notes after the results.", "structure": {"cell": {"a": 7.687, "b": 6.023, "c": 8.979}, "sites": [["Ce", "4a", 0.115, 0.0733, 0], ["B", "4a", 0.147, 0.5953, 0.1711], ["S", "4a", 0.0023, 0.5941, 0.0132], ["S", "4a", 0.2029, 0.8658, 0.7024], ["S", "4a", 0.1721, 0.835, 0.2931]], "relaxed_in": "r²SCAN", "starting_structure": "a measured one from the Crystallography Open Database", "slab": {"atoms": 40, "thickness_A": 12.0, "surface_cell": {"a": 7.69, "b": 8.98, "gamma": 90.0}}}, "values": {"surface_energy_J_per_m2": 0.56, "ionisation_energy_eV": null, "electron_affinity_eV": null, "highest_filled_level_of_the_slab_below_the_vacuum_eV": 5.26, "tensile_surface_stress_averaged_over_directions_N_per_m": 0.6, "outer_atoms_move_out_from_slab_middle_A": {"S": 0.05}, "moment_within_spheres_of_topmost_atoms_μB": {"Ce": 1.01}, "their_moment_within_spheres_in_the_crystal_μB": {"Ce": 0.99}}, "ground_state": {"method": "r²SCAN", "program": "dft", "energy_above_hull_meV_per_atom": 0, "magnetic_order": "ferromagnetic"}, "notes_on_the_results": {"notes": ["A thicker slab gave no result, so no band edges are given, and its other values are from one thin slab alone. The electrons did not reach self-consistency.", "The slab is bare and stoichiometric. A learned potential (PET-OMat) chose its cut and starting positions, from which r²SCAN relaxed it. A reconstruction may have been missed.", "The remaining notes are on the crystal's structure and ground state.", "Beside the open 4f shell of trivalent Ce, the gap in r²SCAN usually opens at the 4f levels, and one of this size was typically a third of HSE06's in our tests."]}, "run_times": {"this_property": ["The learned potential PET-OMat, first guess at the structure, which DFT may not use (20 atoms): 11 s on 4 vCPUs (AMD EPYC).", "The learned potential PET-OMat, screening and relaxations of candidate slabs, 3 runs (at most 96 atoms): from 92 s (1 face) to 4.5 min (13 faces) on 16 vCPUs, summing to 8.6 min.", "r²SCAN relaxation in a fixed cell, with its SCF unconverged, 8 runs (spin-polarised, cell with vacuum): from 6.6 min (40 atoms, 12 k-points) to 75 min (100 atoms, 9 k-points) on 16 vCPUs, summing to 3.1 h.", "r²SCAN relaxation in a fixed cell, with its SCF unconverged (60 atoms, 9 k-points, spin-polarised, cell with vacuum): 26 min on 32 vCPUs (Intel Xeon).", "r²SCAN relaxation in a fixed cell, 6 runs (spin-polarised, cell with vacuum): from 25 min (40 atoms, 12 k-points, 7 steps) to 4.0 h (100 atoms, 9 k-points, 8 steps) on 32 vCPUs, summing to 11 h.", "r²SCAN single point, 6 runs (spin-polarised): from 3.5 min (20 atoms, 96 k-points) to 34 min (40 atoms, 16 k-points, cell with vacuum) on 16 vCPUs (AMD EPYC), summing to 88 min.", "r²SCAN single point, 3 runs (60 atoms, spin-polarised, cell with vacuum): from 43 min (20 k-points) to 89 min (12 k-points) on 32 vCPUs (AMD EPYC), summing to 3.3 h.", "r²SCAN single point, with its SCF unconverged, 5 runs (spin-polarised, cell with vacuum): from 19 min (60 atoms, 12 k-points) to 3.9 h (100 atoms, 12 k-points) on 16 vCPUs, summing to 8.0 h.", "r²SCAN single point with band energies, with its SCF unconverged (60 atoms, 20 k-points, bands at 16 k-points, spin-polarised, cell with vacuum): 26 min on 16 vCPUs (Intel Xeon).", "r²SCAN single point with band energies (60 atoms, 20 k-points, bands at 16 k-points, spin-polarised, cell with vacuum): 96 min on 32 vCPUs (Intel Xeon).", "r²SCAN single point with band energies (20 atoms, 24 k-points, bands at 1 k-point, spin-polarised): 4.0 min on 4 vCPUs (AMD EPYC).", "r²SCAN single point with band energies (20 atoms, 54 k-points, bands at 1 k-point, spin-polarised): 2.2 min on 16 vCPUs (Intel Xeon).", "HSE06 single point with band energies (20 atoms, 24 k-points, bands at 3 k-points, spin-polarised): 19 min on 16 vCPUs (AMD EPYC).", "HSE06 single point, with its SCF unconverged, 2 runs (40 atoms, 6 k-points, spin-polarised, cell with vacuum): 5.8 to 7.7 min each on 16 vCPUs (AMD EPYC).", "r²SCAN single point, out of memory (100 atoms, 12 k-points, spin-polarised, cell with vacuum): 3 s on 32 vCPUs (Intel Xeon).", "Together these used 728 vCPU-hours.", "These runs were for 4 cuts of its faces together."]}}